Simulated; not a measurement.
{"formula": "CsLaFe4P4", "space_group": "P4/mmm", "property": "magnetic ground state among collinear orders", "method": {"name": "r²SCAN", "program": "dft", "known_error": "On metals of V to Ni other than oxides and halides in our tests, it told rightly whether a magnet has a net moment or is an antiferromagnet in 82 of 96, made strong magnets' net moments 14% too large on average, and gave moments to 13 of 22 that have no magnetic order. Its competing phases and elements may have used any of our builds. Put on one zero, their energies agreed within 0.13 meV per atom in nine of ten, but about one magnetic run in fifty ended in another state."}, "notes": ["The moments are spins alone, and a site's is that within a sphere whose radius is about 0.4 of its atom's shortest bond.", "r²SCAN puts the magnetic metals Cr, Fe and Co too low in energy beside many of their compounds, so one that has been made can seem unstable, most of all where that element is among its competing phases.", "Plain r²SCAN's moments in the antiferromagnetic metals that we tested were about right where the measured ones are large, but 1 to 2 μB too high where those are about 2 μB or less. Plain r²SCAN also gives moments, small or large, to many metals that have no magnetic order.", "In square sheets of Fe in tetrahedra, r²SCAN gives moments that are too large, and often a gap. Real crystals with such sheets are mostly metals, with smaller moments or, as in FeSe and LiFeAs, no magnetic order."], "caution": "Some of these results are doubtful; see the notes after them.", "values": {"magnetic_order": "antiferromagnetic", "kind_of_order_is_decided_in_this_method": true, "net_moment_μB_per_formula_unit": 0.0, "site_moments_μB": {"Fe": [2.36, -2.36]}, "list_of_orders": [{"order": "the ground state's order (spins opposed in half of the Fe–Fe pairs at 2.74 Å, all at 5.59 Å and all at 7.27 Å)", "energy_meV_per_magnetic_atom": -252}, {"order": "spins opposed in half of the Fe–Fe pairs at 2.74 Å, all at 5.59 Å and none at 7.27 Å", "energy_meV_per_magnetic_atom": -250}, {"order": "spins opposed in half of the Fe–Fe pairs at 2.74 Å, none at 5.59 Å and none at 7.27 Å", "energy_meV_per_magnetic_atom": -235}, {"order": "spins opposed in all of the Fe–Fe pairs at 2.74 Å, none at 5.59 Å and none at 7.27 Å", "energy_meV_per_magnetic_atom": -169}, {"order": "parallel spins", "energy_meV_per_magnetic_atom": 0}]}, "structure": {"cell": {"a": 3.876, "c": 12.864}, "sites": [["Cs", "1a", 0, 0, 0], ["La", "1d", 0.5, 0.5, 0.5], ["Fe", "4i", 0, 0.5, 0.2827], ["P", "2g", 0, 0, 0.3764], ["P", "2h", 0.5, 0.5, 0.1902]], "relaxed_in": "r²SCAN", "starting_structure": "a calculated one, made by putting other elements into a structure from the Materials Project or the Crystallography Open Database and relaxing it with the learned potential PET-OMat"}, "ground_state": {"method": "r²SCAN", "program": "dft", "energy_above_hull_meV_per_atom": 2}, "notes_on_the_results": {"notes": ["By their coarse meshes of k-points, the list's energies can be several meV off.", "Spins are opposed in half of the Fe–Fe pairs at 2.74 Å and in all at 3.88 Å.", "This is the lowest state found from 29 collinear starts. The list's distances and energies, per Fe, are from rougher runs with fewer k-points, on one structure close to the final one. With the two compared states relaxed and with the full k-points, this state lies 175 meV per Fe below the state without moments. The list leaves out further states, from −164 up.", "In its magnetic order, a distortion strains the crystal by up to 1.3%, which is averaged out in the structure that is given."]}}